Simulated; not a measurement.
{"formula": "ScMg", "space_group": "Pm-3m", "property": "orbital make-up of the electronic states", "method": {"name": "r²SCAN, with Löwdin's projections of the states", "program": "our DFT code", "known_error": "In our tests on 61 crystals, our DFT code and VASP agreed within 0.05 eV on a centre and 1 point on a share nine times in ten, but another choice of orbitals often changes a share by 10 to 60% of itself, and typically moves a centre by 0.1 eV, or by 0.3 for an early metal's d and 0.7 for a metal's p."}, "notes": ["Our DFT code projects the states on free atoms' orbitals, made orthogonal by Löwdin's method, and our own script averages over energy, so counts and shares are approximate.", "A shell's centre is the mean energy of the middle 80% of its filled states, over all its element's atoms, and its marks are the means around their 10% and 90% points. Its count includes its share of the bonds, so a formally empty shell has one too.", "Energies are from the Fermi level, and states are counted down to −17 eV. A shell may have gaps between its marks, so its centre is a mean and needn't be a level. Weight in a distant band can pull a mark far out, and the centre too.", "Densities of states are of both spins, and are converged to about 5%, except beside narrow peaks and in dips. Those at the Fermi level are averaged over about 0.1 eV, so beside a steep edge they take in its tail.", "The rest of the states lies in shells that aren't named, such as most elements' outer s, or in no orbital, as between the atoms. Most metals' empty p shells aren't projected on, so their neighbours' counts and shares take in part of that weight.", "The d shell of Sc is wide enough to take in part of the neighbours' states, so its weight in the filled states and at the Fermi level can be too high."], "caution": "The crystal's structure or ground state is in some doubt; see the notes after the results.", "structure": {"cell": {"a": 3.598}, "sites": [["Sc", "1a", 0, 0, 0], ["Mg", "1b", 0.5, 0.5, 0.5]], "relaxed_in": "r²SCAN", "starting_structure": "a calculated one from the Materials Project"}, "values": {"filled_shells": {"Sc 3d": {"electrons_per_atom": 2.1, "centre_eV": -0.89, "lower_mark_eV": -2.5, "upper_mark_eV": -0.1}}, "states_at_the_fermi_level_per_eV_per_atom": 1.01, "mean_states_per_eV_per_atom_in_ranges_from_the_fermi_level": {"−1.5 to 0 eV": 0.84, "−0.3 to 0 eV": 1.17, "0 to 0.3 eV": 0.84, "0 to 1.5 eV": 0.9}, "shares_at_the_fermi_level_percent": {"Sc 3d": 79, "the rest": 21}, "states_at_the_fermi_level_per_eV_per_atom_of_its_element": {"Sc 3d": 1.59}}, "ground_state": {"method": "r²SCAN", "program": "our DFT code", "energy_above_hull_meV_per_atom": 0, "magnetic_order": "antiferromagnetic", "kind_of_order_is_decided_in_this_method": false}, "notes_on_the_results": {"notes": ["Within 1.5 eV of the Fermi level the density of states, per eV and atom and averaged over about 0.1 eV, is highest (1.50) at the upper end of that range. Within 1.5 eV of the Fermi level it is lowest (0.41) at the lower end of that range.", "The remaining notes are on the crystal's structure and ground state.", "The magnetic order is undecided, since the lowest states are too close to rank with confidence. DFT often gives a metal weak moments that the real one lacks, so this one's may not be real.", "In its magnetic order, a distortion strains the crystal by up to 0.8%, which is averaged out in the structure that is given."]}, "run_times": {"this_property": ["Our DFT code, r²SCAN single point with density of states (4 atoms, 500 k-points, 2,916-point k-mesh for the density of states, spin-polarised): 33 s on 4 vCPUs (Intel Xeon)."]}}